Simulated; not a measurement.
{"formula": "ZrGe2O6", "space_group": "C2/c", "property": "point defect", "of": {"defect": "Cr on Zr's site"}, "method": {"name": "r²SCAN supercell at one k-point, searched from several starting structures in PBEsol, corrected for its size, and set against HSE06's band edges", "program": "VASP 6.6.1, with our DFT code for the band edges and the permittivity, and pydefect 0.10.1 for the correction", "known_error": "Twenty-nine levels of Ti to Cu, nearly all in tetrahedral semiconductors, were 0.2 eV from measured ones on average, but both in gaps of over 3.5 eV were 0.8 too high; formation energies were 0.5 eV off for Schottky and Frenkel pairs, nearly all in halides, and a like calculation of neutral oxygen vacancies was 0.8 eV off."}, "notes": ["Charges from +2 to −2 were calculated, in a supercell of 72 atoms whose images lie 10.2 Å apart. There, at one mean-value k-point, away from Γ, VASP relaxed 27 defect structures with PBEsol, and then, with r²SCAN, the best at each charge that the defect held. A relaxation stops, often at its first step in the second functional, once it is predicted to gain under 4 meV more in the first or 8 meV in the second, and that gain is counted. One that runs out of steps may have up to 50 meV left. The size correction (after Kumagai and Oba) uses a static permittivity of 7.7 to 9.5 by axis.", "Only the nearest neighbours are listed, so longer bonds may be left out.", "The remaining notes are on the crystal's structure and ground state.", "The gap in r²SCAN is typically 20 to 30% too narrow, by our tests."], "caution": "Some of these results are doubtful; see the notes after them.", "structure": {"cell": {"a": 10.239, "b": 9.358, "c": 5.659, "beta": 109.38}, "sites": [["Zr", "4e", 0, 0.1094, 0.25], ["Ge", "8f", 0.2014, 0.4182, 0.2507], ["O", "8f", 0.1159, 0.0618, 0.6303], ["O", "8f", 0.1339, 0.492, 0.9538], ["O", "8f", 0.1455, 0.2426, 0.23]], "relaxed_in": "r²SCAN", "starting_structure": "a calculated one from the Alexandria database"}, "values": {"stable_charges": null, "transition_levels": null, "formation_energy_with_fermi_level_at_valence_band_top_eV": null, "formation_energy_with_fermi_level_in_mid_gap_eV": null}, "ground_state": {"method": "r²SCAN", "program": "our DFT code", "energy_above_hull_meV_per_atom": 69, "magnetic_order": "none"}, "notes_on_the_results": {"notes": ["The band edges are HSE06's, by our DFT code, 6.1 eV apart. Aligned by the mean electrostatic potential, HSE06's valence-band top lies 0.83 eV below r²SCAN's, and its conduction-band bottom 0.37 eV above r²SCAN's, whose gap is 4.86 eV with the supercell's settings. Unless it is said below, a deep level stays put while those edges move, so its depth changes by that edge's shift.", "The defect's levels aren't settled, since at a charge of +2 and +1 a run didn't finish or didn't settle.", "The study goes on without counting those runs of the defect, so none of the numbers below is settled. As the Fermi level rises through the gap, the defect's charge goes from +2 to +1, then 0, then −1, then −2. (+2/+1) lies 0.70 eV above the valence-band top and 5.35 eV below the conduction-band bottom. (+1/0) lies 1.50 eV above the valence-band top and 4.56 eV below the conduction-band bottom. (0/−1) lies 2.64 eV above the valence-band top and 3.41 eV below the conduction-band bottom. (−1/−2) lies 6.05 eV above the valence-band top and 0.00 eV below the conduction-band bottom.", "At a charge of +2, it has 6 O at 1.70 to 2.08 Å, where Zr had 6 O at 1.97 to 2.23 Å. At a charge of +1, with one unpaired electron and 80% of the atoms' spin on one Cr, it has 6 O at 1.76 to 2.13 Å, where Zr had 6 O at 1.97 to 2.23 Å. At a charge of 0, with two unpaired electrons and 91% of the atoms' spin on one Cr, it has 6 O at 1.81 to 2.11 Å, where Zr had 6 O at 1.97 to 2.23 Å. At a charge of −1, with three unpaired electrons and 96% of the atoms' spin on one Cr, it has 6 O at 1.93 to 2.11 Å, where Zr had 6 O at 1.97 to 2.23 Å. At a charge of −2, with four unpaired electrons and 94% of the atoms' spin on one Cr, it has 6 O at 1.98 to 2.24 Å, where Zr had 6 O at 1.97 to 2.23 Å.", "Formation energy, not settled: 0.69 eV with the Fermi level in mid-gap (−1.12 eV at the valence-band top and −2.34 eV at the conduction-band bottom), under the conditions of growth that favour the defect most, with chemical potentials, counted from the elements at 0 K, of −4.44 eV for Cr and −9.15 eV for Zr, in equilibrium with O₂ gas at 1000 K and 1 bar, solid GeO₂ from the Materials Project, solid ZrGeO₄ from the Materials Project and solid Cr₂O₃ from the Materials Project. Where the energy is below zero, the defect would form until it had moved the Fermi level. These energies put the crystal 69 meV per atom above its competing phases of other formulas, so it is taken as level with them, which narrows the chemical potentials' range or fixes them.", "At a charge of 0 the defect can capture an electron from the conduction-band bottom, which frees 3.41 eV. Its luminescence isn't settled, since its levels aren't, so these numbers are only for information. The atoms then move, by 1.8 amu^½ Å in mass-weighted distance, and give 0.96 eV to phonons, so the emission peaks at 2.45 eV. Of that relaxation, 0.37 eV is the correction for the cell's size, mostly for the ions' polarisation beyond it. The motion and its forces are only those within the cell. By the forces that set off that motion, the phonons' mean energy is 85 meV, and so the Huang–Rhys factor is 11. That makes the band 0.67 eV wide at half its height in the cold, and 0.70 eV at 300 K. The two states' parabolas cross 1.6 eV up, which is the classical barrier to capture without light. Any error in HSE06's gap passes into these energies.", "At a charge of +2, +1 and 0 at least one starting structure didn't settle, or rearranged the whole cell, and is left out. Where Cr has a partly filled d or f shell, its levels are less sure, since r²SCAN misplaces such a shell. That near the conduction-band bottom, and at so high a charge, (−1/−2) may not lie in the gap at all, given the error of the correction for the cell's size."]}, "run_times": {"this_property": ["Our DFT code, r²SCAN single point (18 atoms, 36 k-points): 9 s on 4 vCPUs (AMD EPYC).", "Our DFT code, HSE06 single point with band energies (18 atoms, 24 k-points, bands at 1 k-point): 59 s on 16 vCPUs (AMD EPYC).", "Our DFT code, r²SCAN single point with band energies (18 atoms, 75 k-points, bands at 4 k-points): 16 s on 4 vCPUs (AMD EPYC).", "Our DFT code, r²SCAN DFPT Γ-point phonons, permittivity and Born charges with their ground state (18 atoms, 36 k-points, further k-points of its own for the field's response): 51 s on 16 vCPUs (AMD EPYC).", "pydefect, finite-size charge corrections, 23 runs: 2 to 3 s each on 4 vCPUs (AMD EPYC), summing to 55 s.", "Its runs, timed or not, include those on the perfect crystal, and any on an element, but not those behind its hull of competing phases."]}}